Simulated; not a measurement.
{"formula": "CdGa2S4", "space_group": "I-4", "property": "the gap in a hybrid whose exact exchange follows the crystal's screening at every distance", "method": {"name": "a range-separated dielectric-dependent hybrid, starting from the crystal as relaxed in r²SCAN", "program": "dft", "run_in": "DD-RSH-CAM with spin–orbit coupling", "in_general": "DD-RSH-CAM (Chen et al., 2018, Phys. Rev. Materials 2, 073803) has full exact exchange at short range, and at long range a share 1/ε∞, by r²SCAN. Elements beyond Ni bring spin–orbit coupling, except beside some lanthanides. Zero-point motion is omitted. On 37 semiconductors without O or Cu, at measured cells, its mean error was 0.16 eV, and plain HSE06's 0.22. Many oxides' gaps are 0.5 to 1 eV too wide. The DFT code gives the permittivity, the screening and the levels. Our own scripts fit the range, and find the band edges, taking levels between the k-mesh's points from a like hybrid of shorter range."}, "notes": ["The DFT code calculated the crystal as relaxed in r²SCAN, with no atom moved, and made its orbitals self-consistent in the dielectric-dependent hybrid DD-RSH-CAM. Here its share of exact exchange falls from 100% at short range to 18.7% at long range, and the rest is PBE's. The share is half way down when two electrons are 0.38 Å apart."], "structure": {"cell": {"a": 5.6, "c": 10.198}, "sites": [["Cd", "2a", 0, 0, 0], ["Ga", "2b", 0, 0, 0.5], ["Ga", "2c", 0, 0.5, 0.25], ["S", "8g", 0.2332, 0.2271, 0.6354]], "relaxed_in": "r²SCAN", "starting_structure": "a measured one from the Crystallography Open Database"}, "values": {"band_gap_by_DD-RSH-CAM_in_eV": 3.89, "excess_of_the_least_direct_gap_over_the_band_gap_by_DD-RSH-CAM_in_eV": 0, "electronic_permittivity_by_r²SCAN": 5.36, "inverse_range_of_the_screening_in_Å⁻¹": 1.24}, "notes_on_the_results": {"notes": ["The share at long range is the inverse of the electronic permittivity, which by perturbation theory in r²SCAN is 5.36, the mean of the principal values 5.34, 5.37 and 5.37.", "The inverse range, μ = 1.24 Å⁻¹, is fitted to the screening, as calculated at 670 wavevectors in the random-phase approximation on r²SCAN's bands.", "Band gap in DD-RSH-CAM, with spin–orbit coupling: 3.89 eV, direct, at Γ. Without the coupling the band gap is 3.92 eV."]}, "run_times": {"this_calculation": ["r²SCAN DFPT permittivity and Born charges with their ground state (7 atoms, 5×5×5 k-mesh, 5×5×5 k-mesh for the density and further k-points of its own for the field's response): 14 s on 16 vCPUs (AMD EPYC).", "RPA@r²SCAN dielectric matrix at one q-point with its ground state (7 atoms, 4 k-points, 667 empty bands, 150 eV screening cutoff): 7 s on 16 vCPUs (AMD EPYC).", "DD-RSH-CAM single point (7 atoms, 4×4×4 k-mesh): 36 s on 16 vCPUs (AMD EPYC).", "DD-RSH-CAM's screened stand-in single point with band energies (7 atoms, 4×4×4 k-mesh, bands at 2 k-points): 28 s on 16 vCPUs (AMD EPYC).", "r²SCAN+SOC single point with band energies (7 atoms, 36 k-points, with a search for the band edges over many further k-points): 11 s on 16 vCPUs (AMD EPYC).", "DD-RSH-CAM+SOC single point (7 atoms, 4×4×4 k-mesh): 3.0 min on 16 vCPUs (AMD EPYC).", "DD-RSH-CAM's screened stand-in+SOC single point with band energies (7 atoms, 4×4×4 k-mesh, bands at 1 k-point): 2.7 min on 16 vCPUs (AMD EPYC).", "Together these used 1.9 vCPU-hours."]}}